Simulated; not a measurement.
{"formula": "CaY2Se4", "space_group": "Imma", "property": "infrared spectrum", "method": {"name": "r²SCAN+rVV10, from the harmonic vibrations at Γ and the Born charges, with the response to a field in r²SCAN", "program": "dft", "known_error": "In our tests of r²SCAN on 200 measured infrared and Raman lines of 41 crystals, half of the frequencies were within 1.6% and nine in ten within 7%, soft ones worst, but no intensity was compared with a measurement."}, "notes": ["By symmetry, the optical modes are 4Ag + 2B1g + 3B2g + 3B3g, seen in Raman spectra alone; 9B1u + 7B2u + 6B3u, seen in infrared spectra alone; and 5Au, seen in neither.", "Only a few kinds of bond are examined in naming a mode's motion, so it may also stretch others.", "The lines are at their harmonic, transverse frequencies. Stability away from Γ wasn't calculated. Intensities are areas, averaged over directions and for a mole of the formula as it's written. A relative one has the largest as 100, and is null where symmetry forbids the line. Brackets give the direction of the field that is absorbed. Only the main shares of the kinetic energy are given.", "The remaining notes are on the crystal's structure and ground state.", "The gap in r²SCAN+rVV10 is typically 20 to 30% too narrow, by our tests."], "caution": "Some of these results are doubtful; see the notes after them.", "values": {"infrared_active_lines": 22, "strongest_line_cm-1": 153, "its_intensity_km_per_mol": 471, "total_intensity_km_per_mol": 2344, "highest_polar_longitudinal_frequency_cm-1": 264, "lines": [{"frequency_cm-1": 62, "symmetry": "B2u (∥ b)", "relative_intensity": 0, "raman_active": false, "kinetic_energy": "Y 51%, Se 44%"}, {"frequency_cm-1": 65, "symmetry": "Au", "relative_intensity": null, "raman_active": false, "kinetic_energy": "Se 54%, Y 44%"}, {"frequency_cm-1": 76, "symmetry": "B2u (∥ b)", "relative_intensity": 0, "raman_active": false, "kinetic_energy": "Se 54%, Ca 26%, Y 20%"}, {"frequency_cm-1": 79, "symmetry": "B3u (∥ a)", "relative_intensity": 1, "raman_active": false, "kinetic_energy": "Se 59%, Y 39%"}, {"frequency_cm-1": 89, "symmetry": "B3u (∥ a)", "relative_intensity": 1, "raman_active": false, "kinetic_energy": "Se 66%, Y 27%"}, {"frequency_cm-1": 94, "symmetry": "B1u (∥ c)", "relative_intensity": 0, "raman_active": false, "kinetic_energy": "Se 64%, Y 30%"}, {"frequency_cm-1": 107, "symmetry": "B1u (∥ c)", "relative_intensity": 3, "raman_active": false, "kinetic_energy": "Y 61%, Se 38%"}, {"frequency_cm-1": 111, "symmetry": "Au", "relative_intensity": null, "raman_active": false, "kinetic_energy": "Y 72%, Se 28%"}, {"frequency_cm-1": 118, "symmetry": "B1u (∥ c)", "relative_intensity": 1, "raman_active": false, "kinetic_energy": "Se 54%, Ca 26%, Y 20%"}, {"frequency_cm-1": 124, "symmetry": "B1g", "relative_intensity": null, "raman_active": true, "kinetic_energy": "Se 100%"}, {"frequency_cm-1": 124, "symmetry": "B2g", "relative_intensity": null, "raman_active": true, "kinetic_energy": "Se 100%"}, {"frequency_cm-1": 128, "symmetry": "B3g", "relative_intensity": null, "raman_active": true, "kinetic_energy": "Se 100%"}, {"frequency_cm-1": 128, "symmetry": "Ag", "relative_intensity": null, "raman_active": true, "kinetic_energy": "Se 100%"}, {"frequency_cm-1": 129, "symmetry": "B2u (∥ b)", "relative_intensity": 30, "raman_active": false, "kinetic_energy": "Y 66%, Ca 24%", "motion": "stretches Y–Se"}, {"frequency_cm-1": 138, "symmetry": "Au", "relative_intensity": null, "raman_active": false, "kinetic_energy": "Ca 38%, Se 37%, Y 25%", "motion": "stretches Y–Se"}, {"frequency_cm-1": 140, "symmetry": "B1g", "relative_intensity": null, "raman_active": true, "kinetic_energy": "Se 100%"}, {"frequency_cm-1": 141, "symmetry": "B2g", "relative_intensity": null, "raman_active": true, "kinetic_energy": "Se 100%"}, {"frequency_cm-1": 142, "symmetry": "B3g", "relative_intensity": null, "raman_active": true, "kinetic_energy": "Se 100%"}, {"frequency_cm-1": 145, "symmetry": "Ag", "relative_intensity": null, "raman_active": true, "kinetic_energy": "Se 100%"}, {"frequency_cm-1": 145, "symmetry": "B2u (∥ b)", "relative_intensity": 15, "raman_active": false, "kinetic_energy": "Y 45%, Se 38%, Ca 17%", "motion": "stretches Y–Se"}, {"frequency_cm-1": 147, "symmetry": "B1u (∥ c)", "relative_intensity": 49, "raman_active": false, "kinetic_energy": "Y 59%, Se 34%", "motion": "stretches Y–Se"}, {"frequency_cm-1": 153, "symmetry": "B3u (∥ a)", "relative_intensity": 100, "raman_active": false, "kinetic_energy": "Y 67%, Se 33%", "motion": "stretches Y–Se"}, {"frequency_cm-1": 157, "symmetry": "B3u (∥ a)", "relative_intensity": 0, "raman_active": false, "kinetic_energy": "Y 60%, Se 35%", "motion": "stretches Y–Se"}, {"frequency_cm-1": 158, "symmetry": "Ag", "relative_intensity": null, "raman_active": true, "kinetic_energy": "Se 100%"}, {"frequency_cm-1": 159, "symmetry": "B2g", "relative_intensity": null, "raman_active": true, "kinetic_energy": "Se 100%"}, {"frequency_cm-1": 160, "symmetry": "Au", "relative_intensity": null, "raman_active": false, "kinetic_energy": "Y 48%, Se 46%", "motion": "stretches Y–Se"}, {"frequency_cm-1": 161, "symmetry": "B1u (∥ c)", "relative_intensity": 24, "raman_active": false, "kinetic_energy": "Se 45%, Y 40%, Ca 16%", "motion": "stretches Y–Se"}, {"frequency_cm-1": 175, "symmetry": "B2u (∥ b)", "relative_intensity": 85, "raman_active": false, "kinetic_energy": "Ca 50%, Se 43%", "motion": "stretches Ca–Se"}, {"frequency_cm-1": 180, "symmetry": "B3u (∥ a)", "relative_intensity": 68, "raman_active": false, "kinetic_energy": "Se 42%, Ca 37%, Y 21%", "motion": "stretches Ca–Se and Y–Se"}, {"frequency_cm-1": 185, "symmetry": "B1u (∥ c)", "relative_intensity": 1, "raman_active": false, "kinetic_energy": "Se 46%, Ca 33%, Y 21%", "motion": "stretches Ca–Se and Y–Se"}, {"frequency_cm-1": 186, "symmetry": "B3g", "relative_intensity": null, "raman_active": true, "kinetic_energy": "Se 100%"}, {"frequency_cm-1": 187, "symmetry": "Ag", "relative_intensity": null, "raman_active": true, "kinetic_energy": "Se 100%"}, {"frequency_cm-1": 189, "symmetry": "Au", "relative_intensity": null, "raman_active": false, "kinetic_energy": "Ca 53%, Se 34%", "motion": "stretches Ca–Se"}, {"frequency_cm-1": 190, "symmetry": "B2u (∥ b)", "relative_intensity": 12, "raman_active": false, "kinetic_energy": "Ca 43%, Se 40%, Y 17%", "motion": "stretches Ca–Se"}, {"frequency_cm-1": 195, "symmetry": "B1u (∥ c)", "relative_intensity": 96, "raman_active": false, "kinetic_energy": "Se 48%, Ca 35%, Y 17%", "motion": "stretches Ca–Se and Y–Se"}, {"frequency_cm-1": 231, "symmetry": "B2u (∥ b)", "relative_intensity": 2, "raman_active": false, "kinetic_energy": "Y 59%, Ca 29%", "motion": "stretches Y–Se"}, {"frequency_cm-1": 232, "symmetry": "B1u (∥ c)", "relative_intensity": 3, "raman_active": false, "kinetic_energy": "Y 72%, Ca 21%", "motion": "stretches Y–Se"}, {"frequency_cm-1": 237, "symmetry": "B3u (∥ a)", "relative_intensity": 3, "raman_active": false, "kinetic_energy": "Y 53%, Ca 42%"}, {"frequency_cm-1": 239, "symmetry": "B1u (∥ c)", "relative_intensity": 0, "raman_active": false, "kinetic_energy": "Y 47%, Ca 47%"}]}, "structure": {"cell": {"a": 8.254, "b": 8.269, "c": 11.444}, "sites": [["Ca", "4a", 0, 0, 0], ["Y", "4b", 0, 0, 0.5], ["Y", "4c", 0.25, 0.25, 0.25], ["Se", "8h", 0, 0.0113, 0.2534], ["Se", "8i", 0.2434, 0.25, 0.5011]], "relaxed_in": "r²SCAN+rVV10", "starting_structure": "a calculated one from the Alexandria database"}, "ground_state": {"method": "r²SCAN+rVV10", "program": "dft", "energy_above_hull_meV_per_atom": 18, "magnetic_order": "none"}, "notes_on_the_results": {"notes": ["The second strongest line, at 195 cm⁻¹, is 96% as strong as the strongest, so a small error could make them change places.", "The Born charges, as means over directions and each element's atoms, are 2.64 for Ca, 3.52 for Y and −2.42 for Se. A line's dipole needn't follow from the mean Born charges, since their principal values run from 1.90 to 3.26 for Ca, from 2.42 to 5.42 for Y and from −3.24 to −1.60 for Se.", "The remaining notes are on the crystal's structure and ground state.", "The crystal lies 18 meV per atom above another structure of this formula, one built by analogy with a form of CaY₂S₄, in space group Pnma."]}, "run_times": {"this_property": ["r²SCAN+rVV10 finite-difference Γ-point phonons with their ground state (14 atoms, 4×4×4 k-mesh): 3.0 min on 16 vCPUs (Intel Xeon).", "r²SCAN DFPT permittivity and Born charges with their ground state (14 atoms, 4×4×4 k-mesh, further k-points of its own for the field's response): 53 s on 16 vCPUs (AMD EPYC).", "Together these used 62 vCPU-minutes."]}}